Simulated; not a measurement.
{"formula": "InTaF6", "space_group": "Fm-3m", "property": "surface energy and band edges", "of": {"face": "(1 1 0)", "termination": "2 F, with InTaF2 at 1.35 Å beneath it as cut"}, "method": {"name": "r²SCAN on a slab, with HSE06 for the band edges that are marked so", "program": "dft", "known_error": "In our tests on ten faces, ionisation energies were on average 0.4 eV off in HSE06 and 0.8 in r²SCAN, and up to 1.1 and 1.7 too low (MgO), and seven faces' affinities 0.3 and 0.4 eV off on average, and up to 0.9 and 1.2; the surface energy is untested."}, "notes": ["The band edges are the crystal's own, and leave out the face's states in the gap.", "The cut breaks 6.4 In–F (2.78 Å) bonds per nm², for the two new faces together.", "The slab is bare and stoichiometric. A learned potential (PET-OMat) chose its cut and starting positions, from which r²SCAN relaxed it, with its middle held. A reconstruction may have been missed.", "The remaining notes are on the crystal's structure and ground state.", "The gap of a halide in r²SCAN is typically 25 to 35% too narrow, by our tests.", "With spin–orbit coupling a gap in r²SCAN is usually too narrow, so it needn't be nearer the real one than the gap without."], "caution": "Some of these results are doubtful; see the notes after them.", "values": {"surface_energy_J_per_m2": 0.074, "ionisation_energy_eV": 7.5, "electron_affinity_eV": 3.39, "ionisation_energy_hse06_eV": 7.87, "electron_affinity_hse06_eV": 2.98, "gap_at_face_eV": 3.61, "filled_surface_states_above_valence_top_eV": 0.5, "tensile_surface_stress_averaged_over_directions_N_per_m": 0.3, "outer_atoms_move_out_from_slab_middle_A": {"F": -0.22}}, "structure": {"cell": {"a": 9.369}, "sites": [["In", "4a", 0, 0, 0], ["Ta", "4b", 0.5, 0.5, 0.5], ["F", "24e", 0.2964, 0, 0]], "relaxed_in": "r²SCAN", "starting_structure": "a calculated one, made by putting other elements into a structure from the Materials Project or the Crystallography Open Database and relaxing it with the learned potential PET-OMat", "slab": {"atoms": 48, "thickness_A": 19.9, "surface_cell": {"a": 6.62, "b": 9.37, "gamma": 90.0}}}, "ground_state": {"method": "r²SCAN", "program": "dft", "energy_above_hull_meV_per_atom": 27, "magnetic_order": "none"}, "notes_on_the_results": {"notes": ["The face is weakly bound and r²SCAN lacks long-range dispersion forces, so its surface energy may be too low.", "The values leave out spin–orbit coupling, which takes the crystal's gap from 4.10 to 3.97 eV, and can move both band edges.", "The remaining notes are on the crystal's structure and ground state.", "The crystal lies 27 meV per atom above another structure of this formula, one built by analogy with a form of InTaCl₆, in space group P1."]}, "run_times": {"this_property": ["The learned potential PET-OMat, first guess at the structure, which DFT may not use (8 atoms): 9 s on 4 vCPUs (AMD EPYC).", "The learned potential PET-OMat, screening and relaxations of candidate slabs, 3 runs (at most 128 atoms): from 1.9 min (1 face) to 9.3 min (9 faces) on 16 vCPUs (AMD EPYC), summing to 15 min.", "r²SCAN relaxation in a fixed cell, 5 runs (cell with vacuum): from 10 s (24 atoms, 9 k-points, 5 steps) to 74 s (48 atoms, 6 k-points, 15 steps) on 16 vCPUs (AMD EPYC), summing to 2.6 min.", "r²SCAN single point, 7 runs: from 9 s (8 atoms, 96 k-points) to 45 s (32 atoms, 12 k-points, cell with vacuum) on 4 vCPUs (AMD EPYC), summing to 2.2 min.", "r²SCAN single point, 3 runs (cell with vacuum): from 18 s (48 atoms, 8 k-points) to 22 s (48 atoms, 12 k-points) on 16 vCPUs, summing to 62 s.", "r²SCAN single point with band energies, 2 runs (cell with vacuum): 20 s (40 atoms, 16 k-points, bands at 10 k-points) and 30 s (48 atoms, 12 k-points, bands at 14 k-points) on 16 vCPUs (AMD EPYC).", "r²SCAN single point with band energies, 2 runs (8 atoms, bands at 1 k-point): 5 s (3×3×3 k-mesh) and 6 s (4×4×4 k-mesh) on 4 vCPUs (AMD EPYC).", "HSE06 single point with band energies (8 atoms, 3×3×3 k-mesh, bands at 1 k-point): 6 s on 16 vCPUs (AMD EPYC).", "HSE06 single point, 2 runs (4 k-points, cell with vacuum): 15 s (24 atoms) and 36 s (32 atoms) on 16 vCPUs (AMD EPYC).", "Together these used 5.6 vCPU-hours.", "These runs were for 3 cuts of its faces together."]}}